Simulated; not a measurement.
{"material": "amorphous P₀.₈Ta₀.₂O₂.₅ on 4H-SiC", "family": "amorphous insulators on GaN and silicon carbide", "design": {"channel": "4H-SiC", "host": "P", "guest": "Ta", "share": 0.2, "nitrogen": 0}, "what": "one cell of amorphous P₀.₈Ta₀.₂O₂.₅", "formula": "Ta6O75P24", "method": "Quenched from the melt with the learned potential PET-MAD, which also gave the vibrations, and relaxed with its cell in r²SCAN (our DFT code). The gap with vibrations is from one snapshot, so its difference from the gap at rest is noisy. A gap is at Γ. It passes over one filled level for every 20 anions, and up to as many empty ones that are spread over fewer than ten atoms. The optical permittivity is from r²SCAN in VASP.", "check_against_measurements": {"summary": "Barriers for holes were compared with 18 photoemission values from three groups, mostly of simple oxides on GaN. A change of insulator within one group's values was 0.63 eV off, against 1.03 eV for predicting no change, but among the metal oxides alone it was hardly better than predicting no change. Barriers for electrons failed the same check (1.6 eV off, no better than no change), and oxynitrides, the interface's own dipole and the other properties are unchecked.", "properties": {"barrier for holes": {"bar": "missed, with an error in a change of 0.63 eV, where 0.5 was allowed and predicting no change gives 1.03", "least_change_taken_as_resolved": "0.65 eV"}}, "failed": {"barrier for electrons": "an error in a change of 1.63 eV, against a bar of 0.50 and 1.60 for predicting no change"}}, "known_limit": "Against 12 measured cases on GaN and SiC, ten of this method's conduction edges were within about 0.8 eV, as often high as low. MgO's was about 3 eV too low, and that of an oxide of Al and Ti 1.5 eV too high. So a change in the barrier for electrons between insulators was no better than predicting none.", "caveats": ["By our own rule, a cell is partly crystallised if its cations' strongest Bragg peak is over half a perfect crystal's. Glassy ones have 0.15 to 0.4 of it, and some lie between.", "The hybrid's gaps of these glasses can miss those of real films by about 2 eV either way. Silica's is 9.9 eV against a measured 8.9 (Afanas'ev and Stesmans, 2000), and MgO's barriers on GaN are 2.3 eV for holes and 0.1 for electrons, against a measured 1.2 and 2.8 (Supardan and colleagues, 2019)."], "quench_ps": 14.7, "partly_crystallised": false, "density_g_cm3": 2.612, "optical_permittivity_zz": 2.089, "gap_ev": {"r2scan": 3.934, "hse06": 5.12, "dielectric_dependent_pbe0": 8.168, "dielectric_dependent_pbe0_with_vibrations": 7.388}, "cations": {"P": {"anions_around": 4.0, "median_bond_angstrom": 1.554}, "Ta": {"anions_around": 6.0, "median_bond_angstrom": 2.0}}, "largest_force_left_ev_angstrom": 0.05, "structure_from_learned_potential": {"lattice_angstrom": [[12.461, 0.0, 0.0], [0.0, 12.461, 0.0], [0.0, 0.0, 12.461]], "sites_fractional": [["O", 0.3805, 0.6442, 0.8132], ["P", 0.3645, 0.6188, 0.6897], ["P", 0.0485, 0.6153, 0.9274], ["O", 0.5874, 0.7375, 0.0424], ["P", 0.0684, 0.5809, 0.1066], ["O", 0.8708, 0.216, 0.9536], ["O", 0.282, 0.1906, 0.8913], ["P", 0.0281, 0.9285, 0.3865], ["O", 0.0308, 0.8798, 0.8634], ["O", 0.4457, 0.8222, 0.8787], ["P", 0.7756, 0.109, 0.6576], ["O", 0.7401, 0.871, 0.0158], ["O", 0.9476, 0.6653, 0.4267], ["P", 0.0491, 0.9941, 0.8049], ["O", 0.6045, 0.812, 0.3925], ["O", 0.1241, 0.5713, 0.8511], ["O", 0.7779, 0.6805, 0.1002], ["O", 0.9577, 0.4673, 0.4713], ["O", 0.0612, 0.9847, 0.6893], ["P", 0.1814, 0.2942, 0.6022], ["O", 0.8509, 0.2167, 0.4304], ["O", 0.949, 0.4345, 0.762], ["P", 0.5534, 0.3373, 0.4033], ["O", 0.3286, 0.8, 0.4406], ["O", 0.2487, 0.7701, 0.9069], ["O", 0.403, 0.6736, 0.005], ["O", 0.3014, 0.2842, 0.6086], ["O", 0.1447, 0.0433, 0.8684], ["O", 0.1781, 0.5266, 0.1206], ["O", 0.0063, 0.9162, 0.2735], ["O", 0.6448, 0.6428, 0.2898], ["P", 0.0168, 0.5667, 0.4724], ["O", 0.554, 0.4311, 0.3244], ["Ta", 0.9797, 0.1746, 0.5061], ["O", 0.7995, 0.7692, 0.3469], ["O", 0.2688, 0.2636, 0.3898], ["O", 0.8047, 0.7507, 0.5495], ["O", 0.2305, 0.6198, 0.6759], ["Ta", 0.4944, 0.7694, 0.5054], ["O", 0.2618, 0.9205, 0.5884], ["P", 0.7295, 0.1968, 0.4564], ["O", 0.6825, 0.1009, 0.4103], ["O", 0.887, 0.0925, 0.6016], ["O", 0.7245, 0.2042, 0.5853], ["O", 0.4713, 0.1511, 0.602], ["O", 0.1262, 0.1871, 0.5794], ["Ta", 0.3949, 0.0196, 0.6172], ["P", 0.453, 0.9527, 0.8713], ["O", 0.9462, 0.8575, 0.4615], ["O", 0.1491, 0.8943, 0.4167], ["P", 0.1598, 0.3203, 0.3859], ["P", 0.9769, 0.7868, 0.7955], ["O", 0.4558, 0.7137, 0.2003], ["O", 0.6755, 0.3084, 0.4217], ["P", 0.3592, 0.7347, 0.9015], ["O", 0.3483, 0.5283, 0.2832], ["O", 0.2857, 0.0753, 0.7215], ["P", 0.2346, 0.8478, 0.4965], ["O", 0.707, 0.0169, 0.6727], ["O", 0.675, 0.8251, 0.2047], ["Ta", 0.4925, 0.5728, 0.2855], ["O", 0.0427, 0.6057, 0.5981], ["O", 0.946, 0.0545, 0.8477], ["O", 0.9555, 0.2958, 0.6075], ["O", 0.4009, 0.5134, 0.6587], ["Ta", 0.3921, 0.2196, 0.4885], ["P", 0.8996, 0.1741, 0.8503], ["O", 0.472, 0.6453, 0.4152], ["O", 0.3979, 0.7194, 0.628], ["P", 0.2663, 0.0861, 0.8435], ["O", 0.0853, 0.7487, 0.7311], ["O", 0.3307, 0.9875, 0.8946], ["P", 0.4964, 0.6723, 0.0916], ["P", 0.9959, 0.3389, 0.7169], ["O", 0.5214, 0.5553, 0.1213], ["P", 0.7134, 0.6449, 0.5917], ["P", 0.8693, 0.7588, 0.4491], ["P", 0.6746, 0.7585, 0.3079], ["O", 0.4927, 0.3573, 0.5072], ["O", 0.1273, 0.3488, 0.7002], ["O", 0.0254, 0.5953, 0.2171], ["O", 0.0887, 0.6835, 0.0306], ["P", 0.7149, 0.7779, 0.081], ["O", 0.4788, 0.9154, 0.5436], ["O", 0.997, 0.5292, 0.0114], ["Ta", 0.199, 0.5728, 0.2759], ["O", 0.2163, 0.709, 0.2603], ["O", 0.4641, 0.9671, 0.7486], ["O", 0.1563, 0.3732, 0.5059], ["O", 0.8052, 0.1737, 0.7646], ["P", 0.1315, 0.6807, 0.6408], ["O", 0.4923, 0.2362, 0.3619], ["O", 0.7124, 0.5764, 0.4956], ["O", 0.6088, 0.7224, 0.5897], ["O", 0.8874, 0.8149, 0.7287], ["O", 0.3375, 0.0816, 0.4779], ["O", 0.5311, 0.9968, 0.9439], ["O", 0.9597, 0.6921, 0.8778], ["O", 0.1584, 0.7554, 0.5465], ["O", 0.7452, 0.6197, 0.701], ["O", 0.0629, 0.2445, 0.3869], ["O", 0.9965, 0.2336, 0.7901], ["O", 0.1521, 0.404, 0.303], ["O", 0.0174, 0.0385, 0.4411], ["O", 0.1262, 0.5819, 0.4208]]}, "structure_after_r2scan": {"lattice_angstrom": [[12.001, -0.136, 0.141], [-0.136, 12.96, 0.178], [0.141, 0.178, 12.388]], "sites_fractional": [["O", 0.3951, 0.6691, 0.8085], ["P", 0.3405, 0.644, 0.6973], ["P", 0.0163, 0.621, 0.9236], ["O", 0.619, 0.7252, 0.0358], ["P", 0.0523, 0.5823, 0.1024], ["O", 0.8508, 0.1832, 0.9602], ["O", 0.2716, 0.1728, 0.8859], ["P", 0.0333, 0.94, 0.379], ["O", 0.0196, 0.8654, 0.8598], ["O", 0.4643, 0.8294, 0.8997], ["P", 0.7641, 0.0968, 0.6557], ["O", 0.7791, 0.8541, 0.0018], ["O", 0.9613, 0.6742, 0.4431], ["P", 0.045, 0.9791, 0.8072], ["O", 0.614, 0.811, 0.3794], ["O", 0.0848, 0.5852, 0.8351], ["O", 0.8125, 0.677, 0.1024], ["O", 0.9621, 0.4785, 0.478], ["O", 0.0559, 0.9803, 0.6901], ["P", 0.183, 0.2897, 0.6101], ["O", 0.8543, 0.2104, 0.4311], ["O", 0.9339, 0.4065, 0.7703], ["P", 0.5613, 0.3455, 0.4138], ["O", 0.3266, 0.7993, 0.4332], ["O", 0.2603, 0.7679, 0.9276], ["O", 0.4274, 0.6657, 0.9996], ["O", 0.3072, 0.2799, 0.6172], ["O", 0.1492, 0.0133, 0.8703], ["O", 0.1646, 0.5282, 0.1102], ["O", 0.0066, 0.9375, 0.2664], ["O", 0.6613, 0.6439, 0.2888], ["P", 0.0288, 0.5722, 0.4773], ["O", 0.5649, 0.4412, 0.3394], ["Ta", 0.9833, 0.1674, 0.5094], ["O", 0.8156, 0.7669, 0.3456], ["O", 0.2762, 0.2728, 0.3956], ["O", 0.8108, 0.7626, 0.5537], ["O", 0.216, 0.6972, 0.7137], ["Ta", 0.4952, 0.7732, 0.4947], ["O", 0.2624, 0.9179, 0.5803], ["P", 0.7278, 0.1994, 0.4604], ["O", 0.6676, 0.1147, 0.4126], ["O", 0.8816, 0.0826, 0.6014], ["O", 0.7224, 0.1984, 0.5902], ["O", 0.4808, 0.1424, 0.5991], ["O", 0.1294, 0.1849, 0.5839], ["Ta", 0.4018, 0.0129, 0.6074], ["P", 0.4692, 0.9499, 0.8598], ["O", 0.9543, 0.8633, 0.4558], ["O", 0.1564, 0.9008, 0.4029], ["P", 0.1639, 0.326, 0.3932], ["P", 0.9327, 0.7919, 0.8026], ["O", 0.4751, 0.7097, 0.1936], ["O", 0.6861, 0.3137, 0.4303], ["P", 0.3751, 0.7397, 0.9107], ["O", 0.3541, 0.5297, 0.2761], ["O", 0.2916, 0.0619, 0.7193], ["P", 0.2323, 0.85, 0.4894], ["O", 0.686, 0.0104, 0.6588], ["O", 0.7003, 0.8175, 0.1932], ["Ta", 0.5029, 0.5736, 0.2874], ["O", 0.0677, 0.5988, 0.6012], ["O", 0.9431, 0.0382, 0.8573], ["O", 0.9501, 0.2816, 0.6114], ["O", 0.3287, 0.536, 0.673], ["Ta", 0.397, 0.2184, 0.4935], ["P", 0.8871, 0.1485, 0.8564], ["O", 0.4747, 0.6501, 0.41], ["O", 0.3944, 0.7202, 0.6155], ["P", 0.2696, 0.0707, 0.8416], ["O", 0.0154, 0.752, 0.7034], ["O", 0.3474, 0.987, 0.897], ["P", 0.52, 0.6655, 0.0884], ["P", 0.9856, 0.3185, 0.7234], ["O", 0.5404, 0.5536, 0.1239], ["P", 0.716, 0.6594, 0.5951], ["P", 0.8802, 0.7637, 0.4517], ["P", 0.6904, 0.7561, 0.3007], ["O", 0.4984, 0.3567, 0.52], ["O", 0.1231, 0.3331, 0.7105], ["O", 0.0154, 0.5961, 0.2163], ["O", 0.0702, 0.6821, 0.0221], ["P", 0.7475, 0.7679, 0.0743], ["O", 0.4816, 0.9162, 0.5244], ["O", 0.9731, 0.5329, 0.0117], ["Ta", 0.2005, 0.5722, 0.2631], ["O", 0.2268, 0.7013, 0.2367], ["O", 0.4617, 0.9421, 0.736], ["O", 0.1578, 0.3701, 0.5157], ["O", 0.7915, 0.144, 0.77], ["P", 0.112, 0.7012, 0.646], ["O", 0.4985, 0.2514, 0.3664], ["O", 0.7208, 0.5932, 0.5006], ["O", 0.608, 0.731, 0.5862], ["O", 0.8346, 0.8376, 0.7606], ["O", 0.3334, 0.0878, 0.4801], ["O", 0.561, 0.0052, 0.9062], ["O", 0.9211, 0.6949, 0.8823], ["O", 0.1427, 0.767, 0.5421], ["O", 0.7438, 0.6346, 0.7064], ["O", 0.0654, 0.2489, 0.3923], ["O", 0.9856, 0.214, 0.7957], ["O", 0.1561, 0.4104, 0.3118], ["O", 0.0264, 0.041, 0.4403], ["O", 0.1374, 0.5889, 0.4136]]}, "run_times": ["r²SCAN and HSE06 on the channel's crystal in our DFT code (8 atoms): 8 s on 16 vCPUs (Intel Xeon).", "melt, quench and vibrations of the glass with PET-MAD, 6 runs (105 atoms): 1,913 to 1,965 s each on 4 vCPUs (AMD EPYC).", "r²SCAN relaxation of the glass in our DFT code, 6 runs (105 atoms): 298 to 914 s each on 16 vCPUs (AMD EPYC, Intel Xeon).", "levels of the glass in our DFT code, once with HSE06 and twice with dielectric-dependent PBE0, 6 runs (105 atoms): 235 to 437 s each on 16 vCPUs (AMD EPYC, Intel Xeon).", "melt and quench of the insulator on the channel with PET-MAD, 10 runs (285 atoms): 1,349 to 1,845 s each on 16 vCPUs (AMD EPYC).", "r²SCAN relaxation of the stack in our DFT code, 10 runs (381 atoms): 317 to 1,799 s each on 16 vCPUs (Intel Xeon)."]}